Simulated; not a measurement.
{"formula": "Ag2Ti2P2S11", "space_group": "Pnma", "property": "surface energy and band edges", "of": {"face": "(1 0 1)", "termination": "2 S, with AgS3 at 0.25 Å beneath it as cut"}, "method": {"name": "r²SCAN+rVV10 on a slab, with HSE06 for the band edges that are marked so", "program": "dft", "known_error": "In our tests on ten faces, ionisation energies were on average 0.4 eV off in HSE06 and 0.8 in r²SCAN, and up to 1.1 and 1.7 too low (MgO), and seven faces' affinities 0.3 and 0.4 eV off on average, and up to 0.9 and 1.2; the surface energy is untested."}, "notes": ["The band edges are the crystal's own, and leave out the face's states in the gap.", "Layers, chains or molecules can stay where the learned potential left them, with forces under the limit, so the outer atoms' moves are unsure.", "The cut breaks 2.3 Ag–S (2.56 to 2.57 Å), 2.3 Ti–S (2.51 Å) and 1.1 P–S (2.07 Å) bonds per nm², besides 1.1 Ag–S (3.19 Å) contacts, for the two new faces together.", "The slab is bare and stoichiometric. A learned potential (PET-OMat) chose its cut and starting positions, from which r²SCAN+rVV10 relaxed it, with its middle held. A reconstruction may have been missed.", "The remaining notes are on the crystal's structure and ground state.", "r²SCAN+rVV10 puts Cu's and Ag's filled d levels too high, so such a compound's gap is typically 0.6 to 1.1 eV too narrow, and can close."], "values": {"surface_energy_J_per_m2": 0.38, "ionisation_energy_eV": 5.75, "electron_affinity_eV": 4.95, "ionisation_energy_hse06_eV": 6.17, "electron_affinity_hse06_eV": 4.58, "gap_at_face_eV": 0.55, "filled_surface_states_above_valence_top_eV": 0.24, "tensile_surface_stress_averaged_over_directions_N_per_m": 0.3, "outer_atoms_move_out_from_slab_middle_A": {"S": 0.02}}, "structure": {"cell": {"a": 8.496, "b": 6.83, "c": 24.084}, "sites": [["Ag", "4c", 0.0997, 0.25, 0.1942], ["Ag", "4c", 0.1082, 0.25, 0.6928], ["Ti", "8d", 0.2446, 0.5044, 0.9218], ["P", "4c", 0.0012, 0.25, 0.847], ["P", "4c", 0.4954, 0.25, 0.1509], ["S", "4c", 0.1404, 0.25, 0.4842], ["S", "4c", 0.2394, 0.25, 0.343], ["S", "4c", 0.2448, 0.25, 0.8453], ["S", "4c", 0.259, 0.25, 0.9848], ["S", "4c", 0.3799, 0.25, 0.4824], ["S", "4c", 0.3872, 0.25, 0.2254], ["S", "4c", 0.3945, 0.25, 0.7272], ["S", "8d", 0.0399, 0.5035, 0.1068], ["S", "8d", 0.043, 0.0037, 0.6075]], "relaxed_in": "r²SCAN+rVV10", "starting_structure": "a calculated one from the Materials Project", "slab": {"atoms": 204, "thickness_A": 24.0, "surface_cell": {"a": 6.83, "b": 25.54, "gamma": 90.0}}}, "ground_state": {"method": "r²SCAN+rVV10", "program": "dft", "energy_above_hull_meV_per_atom": 0, "magnetic_order": "none"}, "notes_on_the_results": {"notes": ["Another cut of this face gives 0.4 J/m²."]}, "run_times": {"this_property": ["The learned potential PET-OMat, first guess at the structure, which DFT may not use (68 atoms): 19 s on 4 vCPUs (AMD EPYC).", "The learned potential PET-OMat, screening and relaxations of candidate slabs, 6 runs: from 11 s (at most 128 atoms) to 15 min (at most 200 atoms, 7 faces) on 16 vCPUs, summing to 30 min.", "r²SCAN+rVV10 relaxation in a fixed cell, 10 runs (cell with vacuum): from 46 s (68 atoms, 12 k-points, 6 steps) to 5.3 min (204 atoms, 4 k-points, 7 steps) on 16 vCPUs, summing to 26 min.", "r²SCAN+rVV10 single point, 16 runs: from 10 s (68 atoms, 6 k-points, cell with vacuum) to 4.0 min (204 atoms, 10 k-points, cell with vacuum) on 16 vCPUs, summing to 26 min.", "r²SCAN+rVV10 single point with band energies, 6 runs: from 20 s (68 atoms, 12 k-points, bands at 1 k-point) to 7.3 min (204 atoms, 10 k-points, bands at 10 k-points, cell with vacuum) on 16 vCPUs (AMD EPYC), summing to 20 min.", "HSE06 single point with band energies (68 atoms, 4 k-points, bands at 3 k-points): 68 s on 32 vCPUs (AMD EPYC).", "HSE06 single point, 4 runs (cell with vacuum): from 2.9 min (68 atoms, 6 k-points) to 8.0 min (136 atoms, 3 k-points) on 16 vCPUs (AMD EPYC), summing to 22 min.", "Together these used 33 vCPU-hours.", "These runs were for 5 cuts of its faces together."]}}